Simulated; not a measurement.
{"fragment": "AlH2F", "formula": "AlH2F", "face": "Mo(110)", "about": "Part of a network of reactions for the thermal atomic layer deposition of Mo on itself. The slab was cut from the crystal at rev-vdW-DF2's lattice (a = 3.149 Å), and is 6.7 Å thick, with its lowest 50% of atoms held. In rev-vdW-DF2's tests of this slab with Cl, CO and an adatom, a finer k-mesh than the energies' moved an energy of adsorption by up to 0.03 eV (1.5%), a wider cell (where the site was the same) by 0.02 eV (0.8%), and more held layers by 0.02 eV (0.9%), where the percentages are of those energies' mean size. ", "method": "Plane-wave PAW DFT. rev-vdW-DF2 made the structures and vibrations, from starts that learned potentials proposed, and r²SCAN+rVV10, optB88-vdW and RPBE are single points on those structures. optB88-vdW is close kin to rev-vdW-DF2, so their agreement shows little, and RPBE has no dispersion, so it binds large fragments too weakly. A star marks what is adsorbed. Each fragment is alone in its cell on a clean face, where a film that grows is crowded and rough. Energies are electronic, with no zero-point energy unless they say so. The slab is Mo64, with its lowest 32 atoms held, in a cell of 1.12 nm² by 22.5 Å, with a dipole correction. Its k-mesh is 2×2 shifted for structures and 3×3 for energies, which are extrapolated from a Gaussian smearing of 0.2 eV. Each energy had a search for lower electronic states. rev-vdW-DF2's also tested for a magnet, and the other methods have spin only where it found one. Free molecules and solids were relaxed in rev-vdW-DF2 too, in cells and meshes of their own, and each method has one cutoff for them and the slab. Atoms count as bonded within 1.22 times the sum of their covalent radii plus 0.1 Å, and hollows of different stacking aren't told apart. Wavenumbers are with the slab held still, so by the reduced mass the stretch of a bond to one of its atoms is too low, by up to about half where that atom is much the lighter.", "search": "The learned potential PET-MAD relaxed 40 starts, which were made by docking it at random sites. It then tried 16 changes to the lowest. Another learned potential relaxed 96 more starts. DFT relaxed 3 of the proposed structures.", "known_errors": ["Against 9 binding energies of H, O and small molecules on Ru, Rh and Ir, derived from measurements, the mean absolute error was 0.33 eV (29% of the mean size) in rev-vdW-DF2, 0.49 (43%) in r²SCAN+rVV10, 0.33 (29%) in optB88-vdW and 0.29 (25%) in RPBE. In rev-vdW-DF2, all of them were too strong. RPBE's error is mostly that of NH₃ and two alkanes, which it binds too weakly or not at all. In rev-vdW-DF2, 7 differences between them of over 0.2 eV (0.61 on average) were 25% off, and 100% had the right sign. So rev-vdW-DF2 missed our pass mark (0.2 eV and 25%, with differences under 50% off and 85% right in sign). Trends between faces are barely tested. No measured case had a halogen, a precursor or a large ligand, or was on Mo or a compound.", "In all 26 whole reactions that were checked against tabulated enthalpies (of metal halides, carbonyls and RuO₄), all four methods put the way from the gaseous precursor to the film too far uphill, by a mean 1.6 to 1.9 eV a molecule (47% to 57% of the mean size). Their spread doesn't show this error, and how it's shared among the steps is unknown.", "A random 75 early fragments were searched again, about three times as hard and from another seed. In rev-vdW-DF2 that found a state over 0.1 eV lower (3% of a mean formation energy) in 6 of them, by at most 0.8 eV. The larger ones among them had had about 50 to 65 starts on PET-MAD, where later ones have 112."], "first_starts_that_became_something_else_on_PET-MAD": {"AlF* + 2 H*": 31, "AlHF* + H*": 1}, "adsorption_energy_eV": {"reaction": "AlH2F(g) → AlH2F*", "rev-vdW-DF2": -3.0, "r²SCAN+rVV10": -3.38, "optB88-vdW": -2.91, "RPBE": -2.55, "range": "0.83 eV, 28% of their mean size (0.47 eV without RPBE)", "signs": "agree"}, "formation_energy_eV": {"reaction": "Al(solid) + HF(g) + 0.5 H2(g) → AlH2F*", "rev-vdW-DF2": -3.44, "r²SCAN+rVV10": -3.71, "optB88-vdW": -3.58, "RPBE": -2.97, "range": "0.74 eV, 22% of their mean size (0.27 eV without RPBE)", "signs": "agree"}, "desorption": {"about": "Whole, by detailed balance with an ideal gas, assuming that every collision sticks with no barrier, on 15 sites a nm². It may react sooner. The adsorbate's atoms vibrate harmonically on a rigid slab, with imaginary modes and those under 50 cm⁻¹ raised to that, which understates the entropy of what is loosely bound.", "°C": [200, 300, 400], "rev-vdW-DF2_zero_point_change_on_adsorbing_eV": 0.04, "free_energy_of_adsorption_at_10_Pa_eV": {"rev-vdW-DF2": [-1.77, -1.52, -1.27], "r²SCAN+rVV10": [-2.14, -1.9, -1.65], "optB88-vdW": [-1.67, -1.43, -1.18], "RPBE": [-1.32, -1.07, -0.82]}, "log10_rate_constant_per_s": {"rev-vdW-DF2": [-14.7, -9.3, -5.5], "r²SCAN+rVV10": [-18.8, -12.7, -8.4], "optB88-vdW": [-13.8, -8.5, -4.9], "RPBE": [-10.0, -5.4, -2.2], "range": [8.8, 7.3, 6.2], "range_without_RPBE": [5.0, 4.2, 3.5]}}, "in_rev-vdW-DF2": {"bonded": "Al to 3 Mo; H to 1 Mo (×2)", "bonds_to_the_slab_Å": {"Al1–Mo(s)": [2.64, 2.65, 2.8], "H3–Mo(s)": [1.83], "H4–Mo(s)": [1.82]}, "own_bonds_Å": {"Al1–F2": 1.66, "Al1–H3": 1.8, "Al1–H4": 1.85}, "bader_charge_e": -0.27, "bader_charges_e": {"Al1": 1.78, "F2": -0.87, "H3": -0.6, "H4": -0.57}, "work_function_eV": {"clean": 4.84, "with_it": 5.35}, "d_band_centre_of_the_bonded_atoms_when_clean_eV": -0.21, "largest_move_of_a_slab_atom_Å": 0.09, "wavenumbers_cm-1": "72 84 153 199 230 289 443 812 870 1061 1464 1499", "structure_Å": "Al1 0.00 0.00 2.12; F2 -0.02 0.39 3.74; H3 -1.30 -1.22 1.85; H4 1.46 -1.10 1.87; Mo(s) 1.44 -0.85 0.06; Mo(s) 0.46 1.76 -0.01; Mo(s) -1.42 -0.85 0.06"}, "doubts": ["Some of these results are doubtful; see the notes after them."], "notes_on_the_results": {"doubts": ["In DFT 2 of its 3 starts didn't stay whole, and the lowest of those became AlF* + 2 H*, so this minimum may be a high and short-lived one, whose energy is no guide to how strongly the face binds it."]}, "run_times": ["a search for a fragment's poses with the learned potential PET-MAD (68 atoms): 162 s on 16 vCPUs (AMD EPYC).", "relaxations with a learned potential, and not DFT (68 atoms): 17 s on one shared H100.", "rev-vdW-DF2 relaxation of a slab, 4 runs (64 to 68 atoms): 29 to 112 s each on 16 vCPUs (AMD EPYC).", "rev-vdW-DF2 single point on a slab, with a search for lower electronic states, 3 runs (64 to 68 atoms): 19 to 325 s each on 16 vCPUs (AMD EPYC).", "r²SCAN+rVV10 single point on a slab, with a search for lower electronic states, 2 runs (64 to 68 atoms): 123 to 183 s each on 16 vCPUs (AMD EPYC).", "optB88-vdW single point on a slab, with a search for lower electronic states, 2 runs (64 to 68 atoms): 37 to 62 s each on 16 vCPUs (AMD EPYC).", "RPBE single point on a slab, with a search for lower electronic states, 2 runs (64 to 68 atoms): 32 to 36 s each on 16 vCPUs (AMD EPYC).", "rev-vdW-DF2 force constants of an adsorbate by finite differences in the DFT code (68 atoms): 278 s on 16 vCPUs (AMD EPYC)."]}